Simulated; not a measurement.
{"formula": "CaSiP2", "space_group": "P4_12_12", "property": "surface energy and band edges", "of": {"face": "(1 0 0)", "termination": "Si0.5P (out of CaSi2P3), with Ca at 1.62 Å, CaSi1.5P2 (out of CaSi2P3) at 1.84 Å, P at 2.24 Å, P at 3.24 Å and CaSi2P3 at 3.62 Å beneath it as cut"}, "method": {"name": "r²SCAN on a slab", "program": "dft"}, "notes": ["The cut isn't flat, but goes round some atoms.", "The cut breaks 17.0 Ca–P (2.93 to 3.17 Å) and 2.1 Si–P (2.25 to 2.26 Å) bonds per nm², for the two new faces together.", "The slab is bare and stoichiometric. A learned potential (PET-OMat) chose its cut and starting positions, from which r²SCAN relaxed it, with its middle held.", "The remaining notes are on the crystal's structure and ground state.", "The gap in r²SCAN is typically 20 to 30% too narrow, by our tests."], "caution": "Some of these results are doubtful; see the notes after them.", "structure": {"cell": {"a": 7.185, "c": 26.24}, "sites": [["Ca", "8b", 0.1229, 0.1544, 0.0689], ["Ca", "8b", 0.1286, 0.3444, 0.6858], ["Si", "8b", 0.1148, 0.627, 0.7943], ["Si", "8b", 0.1157, 0.124, 0.8], ["P", "4a", 0.3653, 0.3653, 0], ["P", "4a", 0.8831, 0.8831, 0], ["P", "8b", 0.0668, 0.8688, 0.8482], ["P", "8b", 0.072, 0.3821, 0.8474], ["P", "8b", 0.1132, 0.6324, 0.4917]], "relaxed_in": "r²SCAN", "starting_structure": "a calculated one from the Materials Project", "slab": {"atoms": 192, "thickness_A": 21.6, "surface_cell": {"a": 7.18, "b": 26.24, "gamma": 90.0}}}, "values": {"surface_energy_J_per_m2": null, "ionisation_energy_eV": null, "electron_affinity_eV": null}, "ground_state": {"method": "r²SCAN", "program": "dft", "energy_above_hull_meV_per_atom": 14, "magnetic_order": "none"}, "notes_on_the_results": {"notes": ["More than 3.5 Å below the face, neighbouring atoms move 0.7 Å against each other as the slab relaxes, so it may no longer be a piece of this crystal. So its figures are unreliable, and none is given as a value.", "The remaining notes are on the crystal's structure and ground state.", "An estimate puts this formula's other structure higher. It rests on a stored DFT result in the DFT code's r²SCAN+rVV10, shifted by a fit to the scale of the DFT code's r²SCAN. Only the shift depends on a structure that a learned potential relaxed."], "on_the_method": {"known_error": "None applies, since it gives no value."}}, "run_times": {"this_property": ["The learned potential PET-OMat, first guess at the structure, which DFT may not use (64 atoms): 10 s on 4 vCPUs (AMD EPYC).", "The learned potential PET-OMat, screening and relaxations of candidate slabs, 4 runs: from 3.7 min (at most 128 atoms, 1 face) to 8.2 min (at most 200 atoms, 5 faces) on 16 vCPUs (AMD EPYC), summing to 22 min.", "r²SCAN relaxation in a fixed cell, 3 runs (cell with vacuum): from 4 s (64 atoms, 9 k-points, 4 steps) to 19 s (128 atoms, 12 k-points, 9 steps) on one H100 GPU, summing to 31 s.", "r²SCAN relaxation in a fixed cell (128 atoms, 3 k-points, cell with vacuum, 12 steps): 4.6 min on 16 vCPUs (AMD EPYC).", "r²SCAN single point, 3 runs (64 atoms): from 29 s (9 k-points) to 2.8 min (9 k-points, cell with vacuum) on 4 vCPUs, summing to 5.9 min.", "r²SCAN single point, 2 runs: 7 s (128 atoms, 8 k-points, cell with vacuum) and 8 s (64 atoms, 176 k-points) on one H100 GPU.", "r²SCAN single point (128 atoms, 16 k-points, cell with vacuum): 5.6 min on 16 vCPUs (AMD EPYC).", "r²SCAN relaxation in a fixed cell, 4 runs (cell with vacuum): from 2.3 min (128 atoms, 9 k-points, 4 steps) to 26 min (192 atoms, 12 k-points, 8 steps) on 16 vCPUs, summing to 36 min.", "r²SCAN single point, 11 runs: from 13 s (64 atoms, 4 k-points, cell with vacuum) to 14 min (192 atoms, 16 k-points, cell with vacuum) on 16 vCPUs, summing to 62 min.", "r²SCAN single point with band energies, 5 runs: from 15 s (64 atoms, 9 k-points, bands at 1 k-point) to 28 min (192 atoms, 16 k-points, bands at 11 k-points, cell with vacuum) on 16 vCPUs (Intel Xeon), summing to 50 min.", "HSE06 single point with band energies (64 atoms, 9 k-points, bands at 2 k-points): 74 s on 32 vCPUs (Intel Xeon).", "HSE06 single point, 2 runs (cell with vacuum): 1.7 min (64 atoms, 4 k-points) and 20 min (128 atoms, 3 k-points) on 16 vCPUs.", "Together these used 55 vCPU-hours and 45 s of an H100.", "These runs were for 5 cuts of its faces together."]}}